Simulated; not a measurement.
{"formula": "BiTaF8", "space_group": "P2_1/m", "property": "effective masses", "method": {"name": "r²SCAN+rVV10 without spin–orbit coupling or phonons, as the bare bands' conductivity masses, averaged over each edge's carriers at 300 K", "program": "The DFT code and BoltzTraP2 26.3.1"}, "notes": ["The layers lie in the bc plane.", "A carrier's mass is the harmonic mean over directions.", "The distance to the next band is the least at one k-point, among the states within 0.1 eV of the edge.", "Spin–orbit coupling on its heavy atoms can change the masses markedly.", "Values are capped at 50 mₑ. A heavier mass is only rough, and the interpolation's noise can make it far too light.", "Coordinates of k are in the reciprocal axes of the conventional cell.", "The remaining notes are on the crystal's structure and ground state.", "Without spin–orbit coupling, the gap in r²SCAN+rVV10 of a compound of Pb, Bi or Po can be far wider than the real one, as it is in PbTe and Bi₂Te₃.", "With spin–orbit coupling a gap in r²SCAN+rVV10 is usually too narrow, so it needn't be nearer the real one than the gap without."], "caution": "Some of these results are doubtful; see the notes after them.", "structure": {"cell": {"a": 6.305, "b": 6.737, "c": 7.089, "beta": 104.58}, "sites": [["Bi", "2e", 0.0712, 0.25, 0.4247], ["Ta", "2e", 0.6896, 0.25, 0.8152], ["F", "2e", 0.4525, 0.25, 0.9244], ["F", "2e", 0.5016, 0.25, 0.5605], ["F", "2e", 0.8842, 0.25, 0.0727], ["F", "2e", 0.9575, 0.25, 0.7157], ["F", "4f", 0.196, 0.5338, 0.6097], ["F", "4f", 0.2777, 0.029, 0.2019]], "relaxed_in": "r²SCAN+rVV10", "starting_structure": "a guess, made by putting other elements into another crystal's structure, and relaxing or resizing it with learned potentials"}, "values": {"electron_mass_mₑ": 9.0, "electron_masses_by_direction_mₑ": {"at 2° from [101]": 4.5, "along b": 15, "at 9° from [10−1]": 22}, "electron_mass_within_layers_mₑ": 10, "electron_density_of_states_mass_mₑ": 10, "effective_density_of_conduction_states_at_300_K_per_cm3": 8e+20, "conduction_bottom_at": "near k = (0.21, 0, −0.14)", "distance_to_the_next_conduction_band_eV": 0.0, "hole_mass_mₑ": 6.7, "hole_masses_by_direction_mₑ": {"along b": 4.2, "along [101]": 5.3, "at 6° from [10−1]": "over 50"}, "hole_mass_within_layers_mₑ": 6.0, "hole_density_of_states_mass_mₑ": 8.0, "effective_density_of_valence_states_at_300_K_per_cm3": 5.6e+20, "valence_top_at": "zone-boundary point k = (0.5, 0, 0)", "distance_to_the_next_valence_band_eV": 0.43}, "ground_state": {"method": "r²SCAN+rVV10", "program": "dft", "energy_above_hull_meV_per_atom": 10, "magnetic_order": "none"}, "notes_on_the_results": {"notes": ["Holes, whose edge lies at the zone-boundary point k = (0.5, 0, 0): 4.17 mₑ along b, 5.26 along [101] and 61 at 6° from [10−1], with a harmonic mean of 6.72. Within the layers the mass runs from 4.17 mₑ along b to 11.1 along c, with a harmonic mean of 6.05. Their density-of-states mass, with all bands and valleys, is 7.96 mₑ. At the edge's own wavevector, the next band lies 0.88 eV lower. Among the states within 0.1 eV of the edge, that vertical distance falls to about 0.43 eV."], "on_the_method": {"known_error": "We have no test on bands as narrow as its electrons' and holes', whose masses depend strongly on the functional, and whose real carriers often hop as small polarons."}}, "run_times": {"this_property": ["r²SCAN+rVV10 single point with band energies, 5 runs (20 atoms, 36 k-points): from 10 s (bands at 62 k-points) to 31 s (bands at 320 k-points) on 16 vCPUs (AMD EPYC), summing to 1.8 min.", "r²SCAN+rVV10 single point with band energies (20 atoms, 36 k-points, bands at 1 k-point): 11 s on 4 vCPUs (AMD EPYC).", "BoltzTraP2, band interpolation and Boltzmann transport (20 atoms, 8 bands, 566 irreducible k-points): 6 s on 4 vCPUs (AMD EPYC).", "Together these used 29 vCPU-minutes."]}}